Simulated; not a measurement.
{"material": "amorphous Si₇₁Al₂₉ oxynitride with 71% N", "nominal_atomic_percent": {"Al": 12.24, "N": 41.03, "O": 16.76, "Si": 29.97}, "how_its_cells_were_made": "The learned potential PET-MAD-S 1.6 cooled 6 melts of about 100 atoms (starting temperature 3700 to 4300 K) at 81 to 94 K/ps, with its pressure corrected to DFT's, to 45% of their starting temperature, and then to 300 K in a few ps. VASP, in r²SCAN+rVV10 without spin, then relaxed each glass's atoms and volume at 0 K. Springs kept the hot anions from pairing. So fast a quench leaves more disorder than a real glass has, and the composition may really crystallise or unmix.", "cell": "Number 1 of 6. One cell's values scatter about the glass's.", "atoms_in_the_cell": {"Al": 12, "N": 40, "O": 16, "Si": 29}, "structure": {"method": "A learned potential's quench, last relaxed in r²SCAN+rVV10 by our DFT code.", "cubic_cell_side_angstrom": 10.37, "positions_angstrom": {"Al": [[3.4, 5.01, 6.11], [3.49, 9.14, 7.44], [9.99, 0.02, 1.93], [2.61, 8.67, 2.59], [4.0, 0.74, 1.76], [6.47, 3.98, 3.51], [1.18, 1.14, 7.07], [4.76, 0.25, 4.98], [0.7, 6.57, 4.14], [7.47, 6.61, 0.06], [6.55, 8.02, 8.0], [7.96, 5.22, 7.9]], "N": [[0.92, 0.7, 5.29], [0.76, 8.34, 8.92], [5.37, 1.44, 6.5], [6.9, 3.42, 5.21], [4.43, 4.51, 7.62], [8.57, 9.39, 5.45], [6.74, 5.83, 3.79], [7.15, 7.2, 6.28], [2.57, 7.58, 6.93], [9.83, 8.89, 0.86], [6.93, 3.79, 8.42], [0.73, 5.24, 2.93], [9.18, 4.52, 6.68], [6.79, 8.38, 0.46], [8.52, 1.7, 6.0], [2.12, 7.74, 4.07], [4.66, 3.85, 3.11], [6.48, 6.35, 8.82], [2.53, 0.24, 7.87], [8.27, 0.39, 0.98], [3.62, 3.21, 5.65], [4.4, 6.43, 5.34], [5.0, 4.42, 0.03], [1.91, 2.77, 3.56], [9.26, 7.01, 4.2], [3.62, 1.03, 3.74], [1.36, 5.01, 5.47], [4.34, 1.9, 8.72], [6.46, 0.48, 4.45], [7.16, 8.52, 3.11], [5.26, 9.33, 8.02], [3.81, 2.44, 1.06], [7.51, 2.67, 2.51], [0.68, 6.43, 0.41], [9.66, 3.31, 4.19], [0.55, 4.05, 0.22], [6.47, 2.15, 0.05], [9.96, 7.7, 6.88], [0.92, 5.54, 8.14], [9.13, 0.54, 3.56]], "O": [[1.33, 1.51, 9.88], [8.12, 6.24, 1.62], [0.96, 2.89, 7.27], [10.05, 0.11, 7.41], [4.4, 8.88, 2.37], [10.19, 1.95, 1.68], [2.88, 5.14, 1.42], [3.98, 9.17, 5.58], [5.81, 0.33, 1.81], [8.34, 8.86, 8.85], [3.51, 0.07, 0.2], [1.46, 10.33, 2.66], [7.15, 0.97, 8.35], [8.86, 5.75, 9.38], [9.14, 2.38, 9.51], [2.15, 8.39, 1.0]], "Si": [[9.83, 8.99, 8.03], [6.85, 1.73, 5.55], [1.26, 5.18, 1.37], [9.06, 2.24, 3.0], [9.59, 0.42, 5.47], [6.06, 6.45, 5.17], [2.82, 0.91, 9.39], [7.55, 2.39, 9.13], [8.6, 3.38, 5.57], [8.77, 7.72, 5.67], [5.58, 4.87, 8.85], [5.99, 8.98, 1.89], [3.59, 2.84, 4.0], [7.74, 9.86, 4.03], [5.59, 0.61, 8.03], [4.44, 2.87, 7.08], [7.94, 6.86, 3.1], [1.81, 1.06, 3.89], [0.52, 4.41, 6.9], [4.91, 2.69, 10.18], [7.05, 1.43, 1.41], [8.27, 9.28, 0.22], [4.07, 4.09, 1.5], [0.8, 8.07, 0.24], [1.08, 7.19, 7.65], [0.12, 2.46, 0.09], [3.21, 7.68, 5.33], [0.1, 5.39, 9.63], [0.86, 4.01, 4.05]]}}, "density": {"method": "The volume that VASP's r²SCAN+rVV10 gave after the learned potential's quench.", "known_error": "It was 4% from the measured density (root mean square) in 45 oxide glasses and dense films.", "g_per_cm3": 2.91}, "thermal_conductivity": {"method": "Calculated by the harmonic theory of Allen and Feldman, in r²SCAN+rVV10 without spin, by our plane-wave PAW DFT code. That relaxed the cell's atoms again at its volume, to 0.003 eV/Å, and found its force constants by perturbation theory, at 500 eV and Γ. They were interpolated to 4×4×4 wavevectors, with the long-ranged forces of the Born charges. A mode's diffusivity sums its couplings to the others by the heat flux, and we gave that sum's delta function a Gaussian's standard deviation of 1.7 meV, which is four spacings of the lower half of the modes. The modes have Bose–Einstein statistics, and the structure is frozen at every temperature. Anharmonicity, the long free paths of sound waves, any electrons' heat and a film's interfaces are left out.", "known_error": "It usually reads low, and it failed its check on films. For about 55 bulk oxide glasses at room temperature, it gave a median 0.8 of the measured value, and 0.65 to 1.1 for eight in ten. About a quarter of those were measured as diffusivities, which we multiplied by our own heat capacities. For 19 oxide and nitride films the median was 0.8 too, but that range was 0.5 to 1.6, and it predicted the changes between one laboratory's films no better than assuming none. In–Zn and In–Ga–Zn oxides read 0.45 to 0.75, and no oxide of Hf or Zr could be checked. Other temperatures are nearly unchecked, and the cold values can be much lower still, as Si₃N₄'s was at 100 K.", "cautions": ["Some of these results are doubtful; see the notes after them."], "at_300_k_w_per_m_k": 1.29, "along_x_y_and_z_at_300_k_w_per_m_k": [1.36, 1.22, 1.29], "by_temperature_w_per_m_k": {"100 K": 0.492, "150 K": 0.784, "200 K": 1.01, "250 K": 1.17, "300 K": 1.29, "400 K": 1.46, "500 K": 1.56, "600 K": 1.63}, "notes_on_the_results": {"cautions": ["In this cell, halving or doubling the Gaussian changes the value at 100 K by 12%."]}}, "dielectric_response": {"method": "Perturbation theory in r²SCAN+rVV10 by our DFT code, on a shifted 2×2×2 mesh, with the ions' part from the harmonic modes at Γ. One soft mode can dominate that part in a cell.", "known_error": "These weren't themselves checked against measurements. In 356 oxide cells both constants were a median 2% above those of a method in VASP, whose static constant erred by about 25% against measured oxides. That one was 1.6 to 1.8 times too high for five of nine films with much La or Zr, and only 0.4 to 0.6 of the four highest measured constants, those of Nb₂O₅, SrTa₂O₆, LaLuO₃ and a bismuth borate.", "electronic_dielectric_constant": 3.6, "static_dielectric_constant": 8.08, "mean_born_charges_e": {"Al": 2.85, "N": -2.33, "O": -2.03, "Si": 3.16}}, "run_times": ["r²SCAN+rVV10 relaxation, perturbation theory with a field and Allen–Feldman sums in our DFT code (97 atoms): 315 s on 16 vCPUs (AMD EPYC)."]}